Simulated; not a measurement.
{"formula": "GdYS2F2", "space_group": "P4mm", "property": "electric field gradients and quadrupole couplings", "method": {"name": "r²SCAN", "program": "dft", "known_error": "In our tests on 74 crystals, none a known magnet or with a U, 83 quadrupole couplings lay typically 10% from the measured ones, but small ones can be far off, and in four salts with nearly degenerate d orbitals Fe's Mössbauer splittings were mostly 1.6 to 3 times too large."}, "notes": ["The gradients are for atoms at rest. Vzz is the tensor's principal value of largest size. A coupling is the size of eQVzz/h, for the isotope's tabulated quadrupole moment Q (Stone, IAEA, INDC(NDS)-0833, 2021). A site's number counts its element's sites in the structure's order.", "Spin–orbit coupling is left out, which can move the gradients at and beside Gd. In our tests it moved some heavy elements' by next to nothing, and Bi's in Bi₂Se₃ by over half.", "The gradient at Gd is less sure than the known error says: in our tests on three metals, Gd's was 0.4 to 1.6 times the measured one.", "The gradients are those of the magnetic state, whose order, uneven filling of the orbitals or slight distortion can give a site a gradient or an asymmetry that the structure's symmetry forbids. Where it makes a site's atoms differ, the largest is given. An NQR line leaves out the hyperfine field of that order, which would split it.", "The remaining notes are on the crystal's structure and ground state.", "The gap in r²SCAN is typically 20 to 30% too narrow, by our tests.", "r²SCAN can choose the wrong magnetic order, or give one to a crystal that really has none."], "values": {"sites": {"Gd": {"Vzz_1e21_V_per_m2": 3.4, "asymmetry": 0.01, "isotope": "155Gd", "quadrupole_coupling_size_MHz": 104, "highest_NQR_line_MHz": 52.2}, "Y": {"Vzz_1e21_V_per_m2": 2.24, "asymmetry": 0.0}, "S1": {"Vzz_1e21_V_per_m2": -3.09, "asymmetry": 0.0, "Vzz_axis": "along c (towards a neighbouring Gd)", "isotope": "33S", "quadrupole_coupling_size_MHz": 5.19, "highest_NQR_line_MHz": 2.6}, "S2": {"Vzz_1e21_V_per_m2": -2.35, "asymmetry": 0.0, "Vzz_axis": "along c (towards a neighbouring Y)", "isotope": "33S", "quadrupole_coupling_size_MHz": 3.94, "highest_NQR_line_MHz": 1.97}, "F": {"Vzz_1e21_V_per_m2": 1.53, "asymmetry": 0.57}}}, "structure": {"cell": {"a": 3.806, "c": 6.841}, "sites": [["Gd", "1a", 0, 0, 0], ["Y", "1b", 0.5, 0.5, 0.4557], ["S", "1a", 0, 0, 0.5811], ["S", "1b", 0.5, 0.5, 0.8731], ["F", "2c", 0.5, 0, 0.2311]], "relaxed_in": "r²SCAN", "starting_structure": "a calculated one from the Open Quantum Materials Database"}, "ground_state": {"method": "r²SCAN", "program": "dft", "energy_above_hull_meV_per_atom": 2, "magnetic_order": "antiferromagnetic"}, "notes_on_the_results": {"notes": ["By Löwdin's projections, S1's p orbital along the axis of Vzz holds 1.64 electrons, and the two across it 1.59 each on average; S2's p orbital along the axis of Vzz holds 1.63 electrons, and the two across it 1.57 each on average. These counts move charge from anions to cations, so they compare only between sites with like neighbours, and to about 0.03 electron. In our tests an imbalance of under 0.2 electron followed the gradient poorly."]}, "run_times": {"this_property": ["r²SCAN single point with electric field gradients (12 atoms, 250 k-points, spin-polarised): 26 s on 16 vCPUs (Intel Xeon).", "r²SCAN single point (12 atoms, 250 k-points, spin-polarised): 29 s on 16 vCPUs (Intel Xeon).", "Together these used 15 vCPU-minutes."]}}